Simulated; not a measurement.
{"formula": "Zr4Co3Cu", "space_group": "Pmm2", "property": "magnetic ground state among collinear orders", "method": {"name": "r²SCAN", "program": "dft", "known_error": "On metals of V to Ni other than oxides and halides in our tests, it told rightly whether a magnet has a net moment or is an antiferromagnet in 82 of 96, made strong magnets' net moments 14% too large on average, and gave moments to 13 of 22 that have no magnetic order. Its competing phases and elements may have used any of our builds. Put on one zero, their energies agreed within 0.13 meV per atom in nine of ten, but about one magnetic run in fifty ended in another state."}, "notes": ["The moments are spins alone, and a site's is that within a sphere whose radius is about 0.4 of its atom's shortest bond.", "A label such as Zr2 counts that element's sites, in the structure's order.", "r²SCAN puts the magnetic metals Cr, Fe and Co too low in energy beside many of their compounds, so one that has been made can seem unstable, most of all where that element is among its competing phases.", "Plain r²SCAN's moments in the antiferromagnetic metals that we tested were about right where the measured ones are large, but 1 to 2 μB too high where those are about 2 μB or less. Plain r²SCAN also gives moments, small or large, to many metals that have no magnetic order."], "caution": "Some of these results are doubtful; see the notes after them.", "structure": {"cell": {"a": 3.228, "b": 4.197, "c": 9.828}, "sites": [["Zr", "1a", 0, 0, 0], ["Zr", "1b", 0, 0.5, 0.2908], ["Zr", "1c", 0.5, 0, 0.5048], ["Zr", "1d", 0.5, 0.5, 0.7744], ["Co", "1a", 0, 0, 0.7307], ["Co", "1b", 0, 0.5, 0.5564], ["Co", "1c", 0.5, 0, 0.221], ["Cu", "1d", 0.5, 0.5, 0.064]], "relaxed_in": "r²SCAN", "starting_structure": "a calculated one from the Alexandria database"}, "values": {"magnetic_order": "antiferromagnetic", "kind_of_order_is_decided_in_this_method": true, "net_moment_μB_per_formula_unit": 0.0, "site_moments_μB": {"Zr2": [0.12, -0.12], "Zr3": [0.05, -0.05], "Zr4": [0.11, -0.11], "Co1": [0.91, -0.91], "Co2": [0.91, -0.91], "Co3": [1.04, -1.04]}, "list_of_orders": [{"order": "the ground state's order (spins opposed in all of the Co1–Co2 pairs at 2.72 Å, all of the Co2–Co3 pairs at 4.23 Å, all of the Co1–Co3 pairs at 5.08 Å and none at 5.30 Å)", "energy_meV_per_magnetic_atom": -23}, {"order": "spins opposed in half of the Co1–Co2 pairs at 2.72 Å, half of the Co2–Co3 pairs at 4.23 Å, all of the Co1–Co3 pairs at 5.08 Å and none at 5.30 Å", "energy_meV_per_magnetic_atom": -21}, {"order": "spins opposed in half of the Co1–Co2 pairs at 2.72 Å, half of the Co2–Co3 pairs at 4.23 Å, all of the Co1–Co3 pairs at 5.08 Å and all at 5.30 Å", "energy_meV_per_magnetic_atom": -18.6}, {"order": "parallel spins (0.7 μB on Co)", "energy_meV_per_magnetic_atom": 0}]}, "ground_state": {"method": "r²SCAN", "program": "dft", "energy_above_hull_meV_per_atom": 66}, "notes_on_the_results": {"notes": ["By their coarse meshes of k-points, the list's energies can be several meV off.", "In a separate calculation of its elastic constants at 0 K, a strain lowered the structure's energy, so it came out mechanically unstable. These values are for it undistorted.", "Spins are opposed in all of the Co1–Co2 pairs at 2.71 Å and in none of the Co1–Co1 pairs at 3.23 Å. The spins form alternating (001) layers, 1.7 to 4.8 Å apart.", "This is the lowest state found from 16 collinear starts. The list's distances and energies, per Co, are from rougher runs with fewer k-points, on the structure relaxed from parallel spins. With the two compared states relaxed and with the full k-points, this state lies 25 meV per Co below parallel spins. The list leaves out further states, from −18.2 up."]}}